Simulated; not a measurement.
{"formula": "BaAu2Zn", "space_group": "R-3m", "property": "optical response and colour of a metal", "method": {"name": "r²SCAN", "program": "dft", "known_error": "In our tests on 21 metals, its reflectance near 633 nm missed the measured one by 4 percentage points in the median, but by 19 to 28 in copper, TiN and AuAl₂, and in an earlier test by 38 in VN."}, "notes": ["The spectrum is that of independent particles, without local fields or spin–orbit coupling. The free electrons' damping isn't calculated, but taken as 0.1 eV. The transitions between bands are smeared by 0.1 eV, and their lifetimes, which would smooth peaks and dips, are left out.", "A reflectance is a flat surface's at normal incidence, and the colour is that of its mirror reflection in daylight. They and ε are means over polarisations. The film is free-standing and has that mean ε, and the sunlight is AM1.5G. The sphere is far smaller than the wavelength, and a value for a range is a mean over photon energy.", "r²SCAN puts the filled d bands of Au too high, so any transitions from them begin too low, in a true metal by some tenths of an eV.", "The lowest plasmon is taken as the first energy at which ε₁ rises through zero with an ε₂ under 2, or under 5 if that zero is sharp. The strongest peak of energy loss can lie far higher."], "structure": {"cell": {"a": 4.578, "c": 16.792}, "sites": [["Ba", "3a", 0, 0, 0], ["Au", "6c", 0, 0, 0.2026], ["Zn", "3b", 0, 0, 0.5]], "relaxed_in": "r²SCAN", "starting_structure": "a calculated one from the Alexandria database"}, "values": {"unscreened_plasma_energy_of_free_electrons_eV": 5.28, "least_unscreened_plasma_energy_over_polarisations_eV": 3.08, "polarisation_of_plasmon_and_onset": "across c", "lowest_plasmon_eV": 7.28, "interband_onset_eV": null, "reflectance_percent": {"450 nm": 53, "550 nm": 59, "633 nm": 61, "650 nm": 61}, "permittivity_at_633_nm": {"ε1": -8.2, "ε2": 12}, "interband_ε2": {"0.5 eV": 32, "0.75 eV": 35, "1 eV": 28, "1.25 eV": 21, "1.5 eV": 13, "2 eV": 11, "3 eV": 4.1, "5 eV": 4.6}, "plasmonic_quality_−ε1/ε2_at_633_nm": 0.66, "colour_CIELAB": {"L*": 81, "a*": 0, "b*": 6, "C*": 6}, "sunlight_absorbed_by_an_opaque_piece_percent": 37, "daylight_through_a_10_nm_film_percent": 40, "width_of_hyperbolic_range_eV": 0.0, "absorption_of_a_small_sphere_in_water_um2_per_um3": {"400 to 700 nm": 30, "700 to 1350 nm": 5.6}, "mean_interband_ε2_from_800_to_2500_nm": 27}, "ground_state": {"method": "r²SCAN", "program": "dft", "energy_above_hull_meV_per_atom": 46, "magnetic_order": "none"}, "notes_on_the_results": {"notes": ["The free electrons' plasma energy is 5.28 eV (6.1 across c and 3.1 along c). The plasmon is given for light polarised across c, where the crystal conducts best. That polarisation's ε₁ first rises through zero at 3.58 eV, but with an ε₂ of 4.5 that is too damped to count as a plasmon. With such a loss a zero counts only if its width is under a fifth of its energy, and this one's width is 2.10 eV. The lowest zero that is sharp, or has little loss, is the plasmon at 7.28 eV. By axis, the lowest plasmons are: 7.28 eV (a zero at 3.58 eV is too damped) across c and none under 8 eV (a zero at 0.66 eV is too damped) along c.", "Up to 8 eV, the mean ε₂ of the transitions between bands has local peaks of 35 at 0.7 eV and 6.5 at 3.8 eV. For light polarised across c, the ε₂ of the transitions between bands is already over 1 at 0.3 eV, the lowest energy that is looked at, so no onset is given. A clear window, in which it stays under 1 just above the plasmon, is looked for only where the plasmon lies under 5 eV.", "At 633 nm, by axis, ε is −12 + 13i across c and 0.42 + 12i along c. Depending on the polarisation, it reflects 70% across c and 44% along c, a contrast of 26 points.", "Between 0.5 and 5 eV, a small sphere of it in water absorbs with its most prominent peak at 3.12 eV, where its cross-section for each volume is 67 μm² per μm³ and ε is −3.2 + 3.6i for the polarisation that absorbs most. By 5 eV that cross-section has risen further, to 81. The sphere's plasmon needs ε₁ near −3.5 and a small ε₂.", "From 4.02 eV to 5.87 eV, ε₁ is negative for one polarisation and positive for another, and that is the widest of several such stretches. But to count as hyperbolic it has to be larger in size than ε₂ in both, and no such range is 0.05 eV wide. Within that stretch it comes nearest at 5.24 eV, where ε is −1.4 + 3.9i across c and 2.7 + 7.0i along c."]}, "run_times": {"this_property": ["r²SCAN single point with independent-particle optics (4 atoms, 675 k-points, 65 bands, k·p interpolation between the k-points): 37 s on 4 vCPUs (AMD EPYC)."]}}